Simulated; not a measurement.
{"formula": "Th5GeSb4", "space_group": "I4/m", "property": "electric field gradients and quadrupole couplings", "method": {"name": "r²SCAN+rVV10", "program": "dft", "known_error": "In our tests on 74 crystals, 83 quadrupole couplings of various elements lay typically 10% from the measured ones, and within 25% four times in five, though small ones can be far off."}, "notes": ["The gradients are for atoms at rest. Vzz is the tensor's principal value of largest size. A coupling is the size of eQVzz/h, for the isotope's tabulated quadrupole moment Q (Stone, IAEA, INDC(NDS)-0833, 2021). A site's number counts its element's sites in the structure's order.", "Spin–orbit coupling is left out, which can move the gradients at and beside Th and Sb. In our tests it moved some heavy elements' by next to nothing, and Bi's in Bi₂Se₃ by over half.", "We haven't compared a gradient at Th1 and Th2 with measurement, so the known error doesn't cover it."], "caution": "Some of these results are doubtful; see the notes after them.", "structure": {"cell": {"a": 9.957, "c": 6.302}, "sites": [["Th", "2a", 0, 0, 0], ["Th", "8h", 0.2152, 0.4024, 0], ["Ge", "2b", 0, 0, 0.5], ["Sb", "8h", 0.0941, 0.6965, 0]], "relaxed_in": "r²SCAN+rVV10", "starting_structure": "a calculated one from the Alexandria database"}, "values": {"sites": {"Th1": {"Vzz_1e21_V_per_m2": -3.48, "asymmetry": 0.0, "isotope": "229Th", "quadrupole_coupling_size_MHz": 262, "highest_NQR_line_MHz": 78.6}, "Th2": {"Vzz_1e21_V_per_m2": -4.26, "asymmetry": 0.55, "isotope": "229Th", "quadrupole_coupling_size_MHz": 321, "highest_NQR_line_MHz": 91.3}, "Ge": {"Vzz_1e21_V_per_m2": 3.51, "asymmetry": 0.0, "isotope": "73Ge", "quadrupole_coupling_size_MHz": 16.6, "highest_NQR_line_MHz": 2.77}, "Sb": {"Vzz_1e21_V_per_m2": 2.69, "asymmetry": 0.1, "Vzz_axis": "at right angles to c (towards a neighbouring Th)", "isotope": "121Sb", "quadrupole_coupling_size_MHz": 35.3, "highest_NQR_line_MHz": 10.6}}}, "ground_state": {"method": "r²SCAN+rVV10", "program": "dft", "energy_above_hull_meV_per_atom": 9, "magnetic_order": "none"}, "notes_on_the_results": {"notes": ["Among the atoms of Sb, Vzz lies along 2 different directions.", "By Löwdin's projections, Sb's p orbital along the axis of Vzz holds 1.25 electrons, and the two across it 1.25 each on average. These counts move charge from anions to cations, so they compare only between sites with like neighbours, and to about 0.03 electron. In our tests an imbalance of under 0.2 electron followed the gradient poorly.", "At Th1, Th2 and Ge, a coarser mesh of k-points may change the gradient by up to a quarter, or by 0.04 × 10²¹ V/m² where it is small."]}, "run_times": {"this_property": ["r²SCAN+rVV10 single point with electric field gradients, 2 runs (10 atoms): 27 s (640 k-points) and 51 s (1,296 k-points) on 16 vCPUs (Intel Xeon).", "r²SCAN+rVV10 single point (10 atoms, 320 k-points): 25 s on 16 vCPUs (Intel Xeon).", "Together these used 27 vCPU-minutes."]}}